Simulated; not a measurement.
{"series": "Capture at the levels of Na_Ga in β-Ga₂O₃", "what_changes": "the charge", "about": "These values are gathered from the members' own records, and the series may have further members that aren't given here. A pair of members is compared in the methods that have both. The methods disagree on it if two put it in opposite orders, each by more than any stated margin, and it's otherwise too close to tell if one is within that margin. Signs are counted likewise. A percentage is null where the mean size is within the margin. Agreement between methods doesn't show that they're right.", "quantities": [{"quantity": "the level above the valence band, in eV", "methods_and_checks": ["DFT, in supercells of 120 to 224 sites, with the screened hybrid HSE06, r²SCAN with 1/ε∞ of exact exchange (DD-r²SCAN), the middle-range hybrid HISS and plain r²SCAN. Each has its own band edges and its own curves, along the line between the two charges' minima. A small v is a vacancy. HSE06's levels passed their lab check, missing 55 measured ones, mostly in Si, Ge and GaN, by 0.13 eV on average (10% of the gap), while HISS's and r²SCAN's failed it. HSE06's differences within a host missed by 0.14 eV, nearly their own mean size, its only three in oxides were about 0.4 eV too shallow, and no gate oxide or silicon nitride was checked."], "members": [{"member": "(+2/+1)", "note": "It lies on site 2 of Ga's 2 kinds (6 O at a mean 2.00 Å in the crystal). It's outside the gap in r²SCAN.", "HSE06": 0.55, "DD-r²SCAN": 1.3, "HISS": 1.08, "r²SCAN": -0.13}, {"member": "(+1/0)", "note": "It lies on site 2 of Ga's 2 kinds (6 O at a mean 2.00 Å in the crystal). Its own record has further notes.", "HSE06": 0.91, "DD-r²SCAN": 1.73, "HISS": 1.57, "r²SCAN": 0.18}, {"member": "(0/-1)", "note": "It lies on site 2 of Ga's 2 kinds (6 O at a mean 2.00 Å in the crystal). Its own record has further notes.", "HSE06": 1.36, "DD-r²SCAN": 1.7, "HISS": 1.84, "r²SCAN": 0.17}, {"member": "(-1/-2)", "note": "It lies on site 2 of Ga's 2 kinds (6 O at a mean 2.00 Å in the crystal). Its own record has further notes.", "HSE06": 1.42, "HISS": 2.07, "r²SCAN": 0.71}]}, {"quantity": "the mean of the two charges' relaxation energies, in eV", "methods_and_checks": ["DFT, in supercells of 120 to 224 sites, with the screened hybrid HSE06, r²SCAN with 1/ε∞ of exact exchange (DD-r²SCAN), the middle-range hybrid HISS and plain r²SCAN. Each has its own band edges and its own curves, along the line between the two charges' minima. A small v is a vacancy. These missed their lab check: 20 in HSE06, mostly in GaN, were too large by 0.17 eV on average (53% of their mean), as an offset and not a factor, though changes within a host were good to 28%."], "members": [{"member": "(+2/+1)", "note": "It lies on site 2 of Ga's 2 kinds (6 O at a mean 2.00 Å in the crystal). r²SCAN's rests on an extended curve.", "HSE06": 1.08, "DD-r²SCAN": 1.25, "HISS": 1.31}, {"member": "(+1/0)", "note": "It lies on site 2 of Ga's 2 kinds (6 O at a mean 2.00 Å in the crystal). Its own record has further notes. r²SCAN's rests on an extended curve.", "HSE06": 1.16, "DD-r²SCAN": 1.36, "HISS": 1.44, "r²SCAN": 0.57}, {"member": "(0/-1)", "note": "It lies on site 2 of Ga's 2 kinds (6 O at a mean 2.00 Å in the crystal). Its own record has further notes. HSE06's, DD-r²SCAN's, HISS's and r²SCAN's rest on an extended curve.", "HSE06": 3.32, "DD-r²SCAN": 3.75, "HISS": 4.17}, {"member": "(-1/-2)", "note": "It lies on site 2 of Ga's 2 kinds (6 O at a mean 2.00 Å in the crystal). Its own record has further notes.", "HSE06": 1.12, "DD-r²SCAN": 1.34, "r²SCAN": 0.49}]}, {"quantity": "the classical barrier to capturing an electron, in eV, where the level is in the gap and the curves give one under 2.5", "methods_and_checks": ["DFT, in supercells of 120 to 224 sites, with the screened hybrid HSE06, r²SCAN with 1/ε∞ of exact exchange (DD-r²SCAN), the middle-range hybrid HISS and plain r²SCAN. Each has its own band edges and its own curves, along the line between the two charges' minima. A small v is a vacancy. These missed their lab check: half of 16 in HSE06 were 0.12 to 2.3 eV where the measured activation energy is under 0.09, so a high one doesn't show that the real capture is slow."], "members": [{"member": "(+2/+1)", "note": "It lies on site 2 of Ga's 2 kinds (6 O at a mean 2.00 Å in the crystal). HSE06's, DD-r²SCAN's and HISS's rest on an extended curve."}, {"member": "(+1/0)", "note": "It lies on site 2 of Ga's 2 kinds (6 O at a mean 2.00 Å in the crystal). Its own record has further notes."}, {"member": "(0/-1)", "note": "It lies on site 2 of Ga's 2 kinds (6 O at a mean 2.00 Å in the crystal). Its own record has further notes. HSE06's and DD-r²SCAN's rest on an extended curve.", "DD-r²SCAN": 0.09}, {"member": "(-1/-2)", "note": "It lies on site 2 of Ga's 2 kinds (6 O at a mean 2.00 Å in the crystal). Its own record has further notes."}]}, {"quantity": "the classical barrier to capturing a hole, in eV, where the level is in the gap and the curves give one under 2.5", "methods_and_checks": ["DFT, in supercells of 120 to 224 sites, with the screened hybrid HSE06, r²SCAN with 1/ε∞ of exact exchange (DD-r²SCAN), the middle-range hybrid HISS and plain r²SCAN. Each has its own band edges and its own curves, along the line between the two charges' minima. A small v is a vacancy. These missed their lab check: half of 16 in HSE06 were 0.12 to 2.3 eV where the measured activation energy is under 0.09, so a high one doesn't show that the real capture is slow."], "members": [{"member": "(+2/+1)", "note": "It lies on site 2 of Ga's 2 kinds (6 O at a mean 2.00 Å in the crystal). DD-r²SCAN's rests on an extended curve.", "HSE06": 0.06, "DD-r²SCAN": 0.0, "HISS": 0.01}, {"member": "(+1/0)", "note": "It lies on site 2 of Ga's 2 kinds (6 O at a mean 2.00 Å in the crystal). Its own record has further notes. HSE06's, DD-r²SCAN's and HISS's rest on an extended curve.", "HSE06": 0.01, "DD-r²SCAN": 0.05, "HISS": 0.01, "r²SCAN": 0.06}, {"member": "(0/-1)", "note": "It lies on site 2 of Ga's 2 kinds (6 O at a mean 2.00 Å in the crystal). Its own record has further notes. r²SCAN's rests on an extended curve.", "r²SCAN": 0.06}, {"member": "(-1/-2)", "note": "It lies on site 2 of Ga's 2 kinds (6 O at a mean 2.00 Å in the crystal). Its own record has further notes. HSE06's, DD-r²SCAN's, HISS's and r²SCAN's rest on an extended curve.", "HSE06": 0.05, "r²SCAN": 0.04}]}]}